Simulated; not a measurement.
{"formula": "ScTc2O8Cl", "space_group": "P-3m1", "property": "refractive index and optical absorption", "method": {"name": "r²SCAN by independent particles, moved to HSE06's gap, without excitons, local fields, phonons or spin–orbit coupling", "program": "dft", "known_error": "In our tests on 54 crystals with direct gaps over 1.2 eV, it missed the refractive index measured below the gap by 3% on average, while Abbe numbers were about a quarter too high, and absorption near the edge was often only half the measured."}, "notes": ["The onsets share the error of HSE06's gap. In our tests on 25 oxides of early transition metals to which it gave 2 to 4 eV, HSE06 missed the measured gap, mostly an edge of absorption, by 0.4 eV on average, and was usually too wide.", "The remaining notes are on the crystal's structure and ground state.", "The gap in r²SCAN is typically 20 to 30% too narrow, by our tests."], "values": {"refractive_index_at_long_wavelengths": 2.16, "electronic_permittivity": 4.68, "refractive_index_at_589_nm": 2.28, "refractive_index_at_589_nm_by_polarisation": {"across c": 2.29, "along c": 2.27}, "birefringence_at_long_wavelengths": 0.012, "birefringence_at_589_nm": 0.017, "abbe_number": 12, "onset_of_direct_absorption_at_1_per_μm_eV": 3.18, "onset_above_band_gap_eV": 0.33, "onset_of_direct_absorption_at_10_per_μm_eV": 3.28, "direct_absorption_at_589_nm_per_μm": 0, "efficiency_of_an_ideal_solar_cell_0.5_μm_thick_by_direct_absorption_percent": 2.6}, "structure": {"cell": {"a": 6.462, "c": 5.312}, "sites": [["Sc", "1a", 0, 0, 0], ["Tc", "2d", "1/3", "2/3", 0.2421], ["O", "2d", "1/3", "2/3", 0.5598], ["O", "6i", 0.1884, 0.8116, 0.1361], ["Cl", "1b", 0, 0, 0.5]], "relaxed_in": "r²SCAN", "starting_structure": "a calculated one from the Alexandria database"}, "ground_state": {"method": "r²SCAN", "program": "dft", "energy_above_hull_meV_per_atom": 9, "magnetic_order": "none"}, "notes_on_the_results": {"notes": ["Every transition is moved up by 0.82 eV, which makes the least direct gap 3.18 eV, as in HSE06. The band gap in HSE06 is 2.85 eV, and without phonons nothing is absorbed between the two.", "The transition across r²SCAN's least direct gap, at Γ, is weak: its Kane energy 2|p|²/m is 0.19 eV, as a mean over polarisations (0.09 across c and 0.37 along c). Several states lie at each end, and the Kane energy is summed over those at one end. The first transition at that point whose mean Kane energy is 1 eV or more lies 1.27 eV higher.", "The polarisations' onsets lie close together: their spread, from where one reaches 1 per μm to where all do, is 0.01 eV.", "Up to 10 eV, the mean ε₂, smoothed by 0.1 eV, has 5 peaks, of which the lowest in energy and the most prominent are 2.7 at 3.5 eV, 7.4 at 5.5 eV, 3.7 at 7.6 eV and 4.7 at 8.4 eV.", "Sunlight (AM1.5G) offers 2.7 mA/cm² above the band gap of 2.85 eV, of which a film 500 nm thick on a mirror, with no reflection at its front, absorbs 1.1 by direct transitions. With only the radiative loss of a perfect absorber with that gap, a film's efficiency would be 2.6%. With so indirect a gap a real film also absorbs with a phonon's help, as silicon does, and could be far more efficient."]}, "run_times": {"this_property": ["HSE06 single point with band energies (12 atoms, 60 k-points, bands at 3 k-points): 12 s on 16 vCPUs (AMD EPYC).", "r²SCAN single point with independent-particle optics (12 atoms, 150 k-points, 103 bands, k·p interpolation between the k-points): 61 s on 4 vCPUs (Intel Xeon).", "r²SCAN single point with independent-particle optics (12 atoms, 150 k-points, 1 k-point for the optics, 34 empty bands): 23 s on 4 vCPUs (Intel Xeon).", "Together these used 8.8 vCPU-minutes."]}}